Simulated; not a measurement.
{"formula": "LaCu5", "space_group": "P6/mmm", "property": "shifts of the vibrations at Γ with pressure", "method": {"name": "harmonic modes at Γ, from force constants by perturbation theory in r²SCAN, in cells with 2% less and more volume, with the shape and atoms relaxed", "program": "The DFT code, with our own scripts for the modes and their slopes", "known_error": "In our only test on a metal, Sb, the slope was nearly twice the measured one, while in 14 insulators without moments, half of 62 measured slopes, all under 10 cm⁻¹ per GPa, were met within 0.4."}, "notes": ["A Grüneisen parameter is −d ln ν/d ln V, and a slope is that times the frequency over the bulk modulus, both at zero pressure and 0 K.", "Under 50 cm⁻¹ neither a Grüneisen parameter nor a slope counts as a value, since a small error in the forces can change them much.", "In our tests, two codes' Grüneisen parameters differed by up to 0.15 for lines above 170 cm⁻¹, and mostly by up to 0.4 for those from 90 to 150, and none under 90 was compared. For a line near 90 cm⁻¹ that pressure softens fast, they were −5.9 and −4.4.", "In our tests on 20 non-magnetic metals in r²SCAN, 1.5 times the k-points along each axis changed the highest line's Grüneisen parameter by 3% or less in 18, and by 10 and 14% in the other two.", "The k-points can move a metal's low modes far: in our tests a denser mesh raised one by half in one metal, and made a large imaginary one real in another."], "caution": "Some of these results are doubtful; see the notes after them.", "structure": {"cell": {"a": 5.156, "c": 4.052}, "sites": [["La", "1a", 0, 0, 0], ["Cu", "2c", "1/3", "2/3", 0], ["Cu", "3g", 0.5, 0, 0.5]], "relaxed_in": "r²SCAN", "starting_structure": "a calculated one from the Materials Project"}, "values": {"highest_mode_slope_cm-1_per_GPa": 5.0, "highest_mode_gruneisen_parameter": 2.22, "least_gruneisen_parameter_of_modes_from_50_cm-1": 0.5, "modes": [{"frequency_cm-1": 36, "symmetry": "A2u", "allowed_in": "infrared", "gruneisen_parameter": null, "slope_cm-1_per_GPa": null, "kinetic_energy_and_motion": "La 69%, Cu 31%"}, {"frequency_cm-1": 107, "symmetry": "E1u", "allowed_in": "infrared", "gruneisen_parameter": 1.9, "slope_cm-1_per_GPa": 1.9, "kinetic_energy_and_motion": "La 52%, Cu 48%"}, {"frequency_cm-1": 124, "symmetry": "B1u", "allowed_in": "neither Raman nor infrared", "gruneisen_parameter": 0.5, "slope_cm-1_per_GPa": 0.6, "kinetic_energy_and_motion": "Cu 100%"}, {"frequency_cm-1": 133, "symmetry": "E2g", "allowed_in": "Raman", "gruneisen_parameter": 2.2, "slope_cm-1_per_GPa": 2.7, "kinetic_energy_and_motion": "Cu 100%"}, {"frequency_cm-1": 134, "symmetry": "E1u", "allowed_in": "infrared", "gruneisen_parameter": 2.2, "slope_cm-1_per_GPa": 2.7, "kinetic_energy_and_motion": "Cu 97%"}, {"frequency_cm-1": 161, "symmetry": "E2u", "allowed_in": "neither Raman nor infrared", "gruneisen_parameter": 2.1, "slope_cm-1_per_GPa": 3.2, "kinetic_energy_and_motion": "Cu 100%"}, {"frequency_cm-1": 180, "symmetry": "B1g", "allowed_in": "neither Raman nor infrared", "gruneisen_parameter": 2.16, "slope_cm-1_per_GPa": 3.6, "kinetic_energy_and_motion": "Cu 100%"}, {"frequency_cm-1": 187, "symmetry": "E1u", "allowed_in": "infrared", "gruneisen_parameter": 2.06, "slope_cm-1_per_GPa": 3.6, "kinetic_energy_and_motion": "Cu 86%"}, {"frequency_cm-1": 222, "symmetry": "B2u", "allowed_in": "neither Raman nor infrared", "gruneisen_parameter": 2.72, "slope_cm-1_per_GPa": 5.6, "kinetic_energy_and_motion": "Cu 100%"}, {"frequency_cm-1": 241, "symmetry": "A2u", "allowed_in": "infrared", "gruneisen_parameter": 2.22, "slope_cm-1_per_GPa": 5.0, "kinetic_energy_and_motion": "Cu 99%"}], "bulk_modulus_GPa": 107, "percent_change_of_axes_for_1_percent_of_volume": {"a": 0.37, "c": 0.25}}, "ground_state": {"method": "r²SCAN", "program": "dft", "energy_above_hull_meV_per_atom": 0, "magnetic_order": "none"}, "notes_on_the_results": {"notes": ["If it's really a metal, free electrons largely hide the infrared lines.", "A separate calculation of its harmonic spectrum, by frozen waves, found no imaginary mode at its own wavevectors.", "The remaining notes are on the crystal's structure and ground state.", "Learned potentials relaxed some other structures of this formula and put them higher, and DFT didn't calculate them, so one may still be lower."]}, "run_times": {"this_property": ["r²SCAN relaxation in a fixed cell, 5 runs (6 atoms, 1,200 k-points, 1 step): 7 to 8 s each on 16 vCPUs (AMD EPYC), summing to 37 s.", "r²SCAN DFPT Γ-point phonons with their ground state, 3 runs (6 atoms, 1,200 k-points): 8.1 to 9.5 min each on 16 vCPUs (AMD EPYC), summing to 26 min.", "Together these used 7.1 vCPU-hours."]}}